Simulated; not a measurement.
{"formula": "CsRbTcI6", "space_group": "P312", "property": "magnetic ground state among collinear orders", "method": {"name": "r²SCAN+rVV10", "program": "dft", "known_error": "On insulators without a U in our tests, it told rightly whether a magnet has a net moment or is an antiferromagnet in 124 of 135, missed measured ordered moments by 0.4 μB on average, and gave an order to 9 of 22 that really have none. Its competing phases and elements may have used any of our builds. Put on one zero, their energies agreed within 0.13 meV per atom in nine of ten, but about one magnetic run in fifty ended in another state."}, "notes": ["The moments are spins alone, and a site's is that within a sphere whose radius is about 0.4 of its atom's shortest bond. That holds only a third to three quarters of a 4d or 5d ion's spin.", "The values with spin–orbit coupling rest on a further run, with no atom moved and the spins started along c. All the others leave it out.", "Without a U, the gap in r²SCAN+rVV10 of a compound with moments on an open d shell can be several times too narrow.", "With spin–orbit coupling a gap in r²SCAN+rVV10 is usually too narrow, so it needn't be nearer the real one than the gap without."], "caution": "Some of these results are doubtful; see the notes after them.", "values": {"magnetic_order": "antiferromagnetic", "kind_of_order_is_decided_in_this_method": true, "net_moment_μB_per_formula_unit": 0.0, "site_moments_μB": {"Tc": [2.34, -2.34]}, "with_spin_orbit": {"sizes_of_spin_moments_μB": {"Tc": 2.32}}, "without_it_on_the_same_k_points": {"sizes_of_spin_moments_μB": {"Tc": 2.34}}, "list_of_orders": [{"order": "the ground state's order (spins opposed in all of the Tc–Tc pairs at 7.07 Å and 2/3 at 8.60 Å)", "energy_meV_per_magnetic_atom": -7.0}, {"order": "spins opposed in all of the Tc–Tc pairs at 7.07 Å and none at 8.60 Å", "energy_meV_per_magnetic_atom": -6.4}, {"order": "spins opposed in none of the Tc–Tc pairs at 7.07 Å and 2/3 at 8.60 Å", "energy_meV_per_magnetic_atom": -1.2}, {"order": "parallel spins", "energy_meV_per_magnetic_atom": 0}]}, "structure": {"cell": {"a": 8.601, "c": 7.074}, "sites": [["Cs", "1a", 0, 0, 0], ["Rb", "1d", "1/3", "2/3", 0.5], ["Tc", "1f", "2/3", "1/3", 0.5], ["I", "6l", 0.4099, 0.0727, 0.7271]], "relaxed_in": "r²SCAN+rVV10", "starting_structure": "a calculated one from the Alexandria database"}, "ground_state": {"method": "r²SCAN+rVV10", "program": "dft", "energy_above_hull_meV_per_atom": 140}, "notes_on_the_results": {"notes": ["By their coarse meshes of k-points, the list's energies can be several meV off.", "Spins are opposed in all of the Tc–Tc pairs at 7.07 Å and in 2/3 at 8.60 Å. The spins form alternating (101) layers, 5.1 Å apart. With its spins parallel, the net moment is 3.00 μB per formula unit, which counts the spin outside the spheres too.", "This is the lowest state found from five collinear starts. The list's distances and energies, per Tc, are from rougher runs with fewer k-points, on the structure relaxed from parallel spins. With the full k-points, and relaxed only where that promised a gain, this state lies 7.2 meV per Tc below parallel spins. Relaxing this order promised next to no gain, so its structure is the one to which the parallel start relaxed. The list leaves out the state without moments, which lies at +1446.", "The ground state's band edges weren't searched for again with spin–orbit coupling, so its gap with that may be too wide."]}}